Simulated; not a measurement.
{"formula": "Zn3Fe3(AsO4)4", "space_group": "P2_1/c", "property": "band gap", "method": {"name": "HSE06, without phonons or spin–orbit coupling", "program": "dft", "known_error": "In our tests on 44 magnetic insulators of 3d metals, HSE06 missed the measured gap, mostly an edge of absorption, by 0.7 eV on average, and was usually too wide."}, "notes": ["Coordinates of k are in the reciprocal axes of the conventional cell.", "The remaining notes are on the crystal's structure and ground state.", "r²SCAN+U can choose the wrong magnetic order, or give one to a crystal that really has none."], "caution": "The crystal's structure or ground state is in some doubt; see the notes after the results.", "values": {"band_gap_eV": 2.34, "gap_type": "indirect", "valence_top_at": "zone-boundary point k = (0, 0.5, 0)", "conduction_bottom_at": "Γ", "least_direct_gap_eV": 2.38, "least_direct_gap_at": "Γ", "sizes_of_the_largest_moments_within_atomic_spheres_μB": {"Fe": 3.44}}, "structure": {"cell": {"a": 8.365, "b": 5.245, "c": 15.768, "beta": 109.29}, "sites": [["Zn", "2a", 0, 0, 0], ["Zn", "4e", 0.288, 0.0864, 0.277], ["Fe", "2d", 0.5, 0, 0.5], ["Fe", "4e", 0.2135, 0.5368, 0.377], ["As", "4e", 0.0351, -0.0003, 0.6454], ["As", "4e", 0.4164, 0.523, 0.606], ["O", "4e", 0.0022, 0.6839, 0.6234], ["O", "4e", 0.0869, 0.1776, 0.5717], ["O", "4e", 0.1523, 0.5982, 0.8412], ["O", "4e", 0.1874, 0.0662, 0.7461], ["O", "4e", 0.2501, 0.5906, 0.5139], ["O", "4e", 0.3874, 0.5861, 0.7028], ["O", "4e", 0.4261, 0.2378, 0.898], ["O", "4e", 0.5154, 0.2469, 0.5997]], "relaxed_in": "r²SCAN+U (U = 2.5 eV on Fe)", "starting_structure": "a calculated one from the Materials Project"}, "ground_state": {"method": "r²SCAN+U", "program": "dft", "energy_above_hull_meV_per_atom": 48, "band_gap_eV": 1.69, "magnetic_order": "antiferromagnetic", "kind_of_order_is_decided_in_this_method": false}, "notes_on_the_results": {"notes": ["The remaining notes are on the crystal's structure and ground state.", "The magnetic order is undecided, since the lowest states are too close to rank with confidence."]}, "run_times": {"this_property": ["HSE06 single point with band energies (52 atoms, 12 k-points, bands at 6 k-points, spin-polarised): 2.3 min on 32 vCPUs (AMD EPYC)."]}}